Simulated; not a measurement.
{"formula": "Zn3In2F8", "space_group": "C2/m", "property": "phonon spectrum", "method": {"name": "harmonic phonons by finite displacements in r²SCAN+rVV10", "program": "The DFT code for the forces and phonopy 4.13 for the interpolation, with our own scripts for the force constants and sums", "known_error": "In our tests of r²SCAN on insulators without moments, the highest optical frequency at Γ, without any longitudinal shift, was typically 1.3% from the measured one (91 crystals) and the entropy at 298 K 1.2% (62), with nine in ten within about 6 and 4%, but one soft polar mode was 30% too low."}, "notes": ["The force constants are from frozen waves at 6 distinct wavevectors, on a superlattice that is at least 10 Å across.", "The LO–TO splitting is from Born charges and ε∞ found by perturbation theory with r²SCAN.", "The optical frequencies at Γ are without the shift of the longitudinal modes.", "The sums over the modes are given whether or not the crystal survives to each temperature, and leave out anharmonicity and thermal expansion.", "An instability between the calculated wavevectors could be missed, as could a weak one to a uniform strain.", "The Debye temperature is that of a Debye spectrum with the same mean frequency, and can lie far from the usual one, which rests on the sound waves.", "Wavevectors q are in the reciprocal axes of the conventional cell.", "The remaining notes are on the crystal's structure and ground state.", "The gap of a halide in r²SCAN+rVV10 is typically 25 to 35% too narrow, by our tests."], "caution": "Some of these results are doubtful; see the notes after them.", "values": {"has_imaginary_modes": null, "highest_frequency_cm-1": 452, "optical_frequencies_at_gamma_cm-1": [50, 66, 70, 75, 88, 97, 103, 110, 126, 133, 150, 154, 160, 179, 180, 197, 219, 231, 245, 246, 251, 253, 259, 284, 306, 313, 326, 334, 350, 360, 361, 374, 405, 406, 417, 428], "highest_longitudinal_frequency_at_gamma_cm-1": 452, "frequencies_at_zone_boundary_cm-1": {"q = (1, 0, 0)": [11, 15, 33, 49, 63, 70, 77, 85, 106, 109, 126, 128, 133, 150, 151, 152, 178, 182, 206, 218, 232, 243, 245, 250, 257, 260, 297, 306, 312, 325, 349, 360, 362, 373, 393, 407, 417, 433, 449], "q = (1/2, 1/2, 0)": [21, 32, 52, 52, 63, 69, 73, 92, 100, 104, 122, 136, 142, 144, 148, 152, 190, 196, 200, 208, 238, 243, 247, 257, 264, 273, 292, 308, 322, 325, 342, 359, 371, 372, 374, 402, 407, 418, 433], "q = (1, 0, 1/2)": [24, 37, 51, 60, 73, 74, 75, 75, 92, 98, 108, 118, 131, 144, 157, 162, 184, 188, 197, 224, 228, 234, 240, 241, 259, 278, 309, 320, 321, 323, 330, 342, 364, 371, 385, 397, 409, 432, 438], "q = (1/2, 1/2, 1/2)": [30, 40, 52, 60, 64, 76, 84, 93, 97, 102, 106, 123, 151, 156, 165, 168, 180, 184, 189, 212, 224, 230, 239, 261, 275, 284, 297, 305, 316, 318, 350, 351, 361, 378, 380, 388, 421, 426, 431], "q = (0, 0, 1/2)": [31, 46, 49, 63, 65, 75, 76, 77, 90, 96, 106, 114, 139, 151, 157, 161, 182, 183, 197, 223, 224, 234, 239, 242, 255, 305, 313, 321, 322, 323, 342, 344, 367, 374, 382, 385, 410, 432, 432]}, "dispersion_cm-1": {"(ζ, 0, 0)": {"ζ = 0": [0, 0, 0, 50, 66, 70, 75, 88, 97, 104, 126, 133, 136, 149, 154, 161, 179, 181, 197, 219, 231, 246, 246, 252, 253, 259, 284, 306, 314, 326, 348, 360, 361, 373, 399, 406, 417, 428, 452], "ζ = 1/2*": [10, 11, 22, 49, 64, 70, 76, 87, 102, 105, 127, 131, 133, 150, 153, 156, 178, 181, 202, 218, 232, 245, 246, 248, 256, 260, 290, 306, 313, 325, 348, 358, 363, 373, 396, 407, 417, 430, 451], "ζ = 1": [11, 15, 33, 49, 63, 70, 77, 85, 106, 109, 126, 128, 133, 150, 151, 152, 178, 182, 206, 218, 232, 243, 245, 250, 257, 260, 297, 306, 312, 325, 349, 360, 362, 373, 393, 407, 417, 433, 449]}, "(0, ζ, 0)": {"ζ = 0": [0, 0, 0, 50, 66, 70, 78, 88, 97, 103, 110, 126, 133, 154, 160, 163, 180, 182, 197, 219, 231, 245, 251, 253, 258, 259, 284, 313, 326, 334, 346, 350, 360, 373, 399, 405, 417, 418, 428], "ζ = 1/2*": [19, 34, 50, 53, 63, 68, 75, 92, 100, 105, 123, 136, 143, 144, 148, 152, 190, 195, 199, 208, 238, 243, 247, 259, 261, 277, 290, 308, 318, 329, 342, 360, 370, 374, 375, 401, 407, 418, 434], "ζ = 1": [11, 15, 33, 49, 63, 70, 77, 85, 106, 109, 126, 128, 133, 150, 151, 152, 178, 182, 206, 218, 232, 243, 245, 250, 257, 260, 297, 306, 312, 325, 349, 360, 362, 373, 393, 407, 417, 433, 449]}, "(0, 0, ζ)": {"ζ = 0": [0, 0, 0, 50, 66, 74, 75, 88, 97, 103, 115, 126, 133, 149, 154, 160, 179, 197, 197, 219, 231, 246, 246, 253, 253, 259, 284, 306, 326, 333, 342, 360, 361, 373, 403, 406, 417, 422, 428], "ζ = 1/4*": [10, 28, 54, 56, 61, 70, 74, 91, 94, 107, 111, 117, 124, 137, 160, 162, 187, 191, 210, 217, 222, 236, 238, 248, 258, 277, 301, 311, 327, 333, 339, 348, 371, 373, 392, 400, 409, 424, 435], "ζ = 1/2": [31, 46, 49, 63, 65, 75, 76, 77, 90, 96, 106, 114, 139, 151, 157, 161, 182, 183, 197, 223, 224, 234, 239, 242, 255, 305, 313, 321, 322, 323, 342, 344, 367, 374, 382, 385, 410, 432, 432]}}, "density_of_states": {"bin_width_cm-1": 25, "percent_of_modes": [2, 5, 8, 8, 7, 5, 6, 6, 5, 8, 5, 4, 5, 7, 6, 5, 5, 4, 0]}, "mean_frequency_cm-1": 219, "mean_frequency_by_element_cm-1": {"Zn": 188, "In": 75, "F": 266}, "debye_temperature_of_the_mean_frequency_K": 420, "widest_gap_cm-1": 0, "zero_point_energy_meV_per_atom": 40.7, "vibrational_free_energy_meV_per_atom": {"50 K": 40, "100 K": 36, "200 K": 18, "298 K": -9, "600 K": -133, "1000 K": -356}, "vibrational_entropy_J_per_K_mol_atoms": {"50 K": 4.4, "100 K": 10.9, "200 K": 22.3, "298 K": 30.7, "600 K": 47.1, "1000 K": 59.6}, "isochoric_heat_capacity_J_per_K_mol_atoms": {"50 K": 6.4, "100 K": 12.7, "200 K": 19.7, "298 K": 22.3, "600 K": 24.2, "1000 K": 24.7}, "isochoric_specific_heat_at_298_K_J_per_g_K": 0.501, "mean_on_site_force_constant_N_per_m": {"Zn": 184, "In": 52, "F": 92}, "rms_displacement_along_one_axis_at_298_K_Å": null, "rms_displacement_along_one_axis_at_0_K_Å": null, "rms_displacement_by_axis_at_298_K_Å": null}, "structure": {"cell": {"a": 14.21, "b": 6.067, "c": 5.247, "beta": 108.76}, "sites": [["Zn", "2a", 0, 0, 0], ["Zn", "4h", 0, 0.257, 0.5], ["In", "4i", 0.3077, 0, 0.8385], ["F", "4i", 0.0761, 0, 0.399], ["F", "4i", 0.4137, 0, 0.5643], ["F", "8j", 0.0788, 0.2413, 0.8953]], "relaxed_in": "r²SCAN+rVV10", "starting_structure": "a calculated one from the Alexandria database"}, "ground_state": {"method": "r²SCAN+rVV10", "program": "dft", "energy_above_hull_meV_per_atom": 62, "magnetic_order": "none"}, "notes_on_the_results": {"notes": ["No mode is imaginary at the wavevectors that were calculated. Between them the interpolation dips to 7i cm⁻¹ in a few modes, which is probably its own error. Calculated directly at q = (0, 0, 1/8), where it gave 5i, the lowest mode is 10 cm⁻¹.", "The mode of 11 cm⁻¹ at the zone-boundary point q = (1, 0, 0) is within the calculation's noise of zero, and so might be imaginary.", "The zone's boundary is listed only where a wave doubles the cell. The softest mode there has 37% of its kinetic energy on In, 36% on Zn and 27% on F, and moves the atoms mostly along b.", "The spectrum has no gap wider than 6 cm⁻¹.", "The displacements are unsettled and may be far off, and the sums at 50 to 200 K are less sure than the rest, since they rest on the longest waves, which the interpolation makes too soft.", "The dispersion's lines are in the reciprocal axes of the conventional cell, and run from Γ up to the wave that doubles the primitive cell. A point with * is interpolated, which is least sure for the lowest branches, and can make a real mode imaginary. At ζ = 0 the longitudinal modes have their shift for that direction. Here the interpolation may well make the lowest modes too soft."]}, "run_times": {"this_property": ["r²SCAN+rVV10 single point, 28 runs (13 atoms): from 17 s to 26 s (both of those: 72 k-points) on 4 vCPUs (AMD EPYC), summing to 9.8 min.", "r²SCAN+rVV10 single point, 91 runs: from 8 s (26 atoms, 36 k-points) to 83 s (104 atoms, 15 k-points) on 16 vCPUs (AMD EPYC), summing to 31 min.", "r²SCAN DFPT permittivity and Born charges with their ground state (13 atoms, 48 k-points, further k-points of its own for the field's response): 21 s on 16 vCPUs (AMD EPYC).", "phonopy, phonon spectrum and thermal properties from given force constants (13 atoms): 5 s on 4 vCPUs (AMD EPYC).", "phonopy, phonon density of states from given force constants (13 atoms): 3 s on 4 vCPUs (AMD EPYC).", "phonopy, phonon dispersion from given force constants (13 atoms): 2 s on 4 vCPUs (AMD EPYC).", "Together these used 9.1 vCPU-hours."]}}